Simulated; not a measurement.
{"material": "amorphous SiO₂/largely crystalline HfO₂ with an oxide layer of 75% Mo and 25% La", "family": "dipole layers between amorphous silica and largely crystalline hafnia", "design": {"dopant": "Mo", "codopant": "La", "share": 25}, "added_cations_1e14_per_cm2": {"La": 1.81, "Mo": 5.44}, "method": "Learned potentials made this structure. NEP89 quenched the two films, and PET-MAD relaxed them, and then, with every mass set to 25 u, melted the middle of the stack at 5000 K, held it at 3200 K for 4.5 ps, cooled it to 1400 K in 9 ps and then to 100 K, and relaxed it. r²SCAN at 500 eV (PAW, Γ point, dipole correction) then relaxed it for up to 12 steps, towards 0.12 eV/Å. Atoms tagged 0 stayed where the potentials put them, and those tagged 2 moved as one body. The undoped stacks' and crystalline oxides' values were calculated beforehand in the DFT code, with the same PAW files. A threshold shift is the vacuum step of a blank, which is the same stack with a layer of HfO₂, less this stack's.", "check_against_measurements": "This method missed its check: for six elements, differences between mean shifts were 0.32 V off, where 0.25 was allowed and predicting no change gives 0.44. That supports a large change's direction, and not its size. The other quantities are unchecked. No measured shift was compared for Mo.", "limits": "There is no silicon channel, gate metal or fixed charge, and the layer was put at the interface by hand. The potentials have no explicit long-range electrostatics. PET-MAD's energies favour large dipoles more than r²SCAN's do, so it probably exaggerates differences between layers. The slab's free faces can set its gap. The melt's height is fixed by an assumed volume for each oxide, which the added thickness mostly repeats.", "note": "This is one small glass. Its step scatters from glass to glass by 0.6 to 1.2 V, depending on the layer, so only the mean of many is a prediction. A state's shares are as the DFT code divides it among the atoms, and another division would give other shares.", "zero_of_the_shifts": "The blank only adds HfO₂ to HfO₂, which should shift nothing, yet its vacuum step lies 0.26 ± 0.05 V from that of the stack with no layer, for an unknown cause. So the zero of these shifts is unsure by about that much, and those from the blank were mostly more negative than the measured ones.", "threshold_shift_of_all_cells_V": {"mean": -0.326, "standard_error": 0.084, "cells": 125, "mean_from_the_stack_with_no_layer": -0.053}, "r2SCAN": {"vacuum_step_hafnia_less_silica_eV": -1.054, "slab_gap_eV": 2.204, "highest_filled_state_shares": {"O": 0.95, "Si": 0.0, "Hf": 0.05, "La": 0.0, "Mo": 0.0}, "lowest_empty_state_shares": {"O": 0.37, "Si": 0.0, "Hf": 0.05, "La": 0.0, "Mo": 0.58}, "threshold_shift_V": -0.636, "largest_force_left_eV_per_angstrom": 0.115, "dopants": {"La": {"effective_coordination_number": 5.87, "oxygen_bond_angstrom": 2.434, "share_of_its_oxygens_on_Si": 0.08, "share_of_its_oxygens_on_Hf": 0.62}, "Mo": {"effective_coordination_number": 4.02, "oxygen_bond_angstrom": 1.784, "share_of_its_oxygens_on_Si": 0.04, "share_of_its_oxygens_on_Hf": 0.6}}, "Si_O_Si_bridges": 46, "oxygens_on_one_Si": 4, "O_O_bonds": 0}, "structure_from_the_learned_potentials": {"cell_angstrom": [10.5, 10.5, 30.0], "elements": "O O O O O O O O O Si O O Si Si O Si Si Si O O O O O O O Si O O O O O Si O O O O O O O O O O Si Si Si O Si O O O Si O O O Si Si O O Si Si Si O Si O Si Si O O Si O Si Si O Hf O O O O O O O Hf Hf O O O Hf Hf O Hf O O O Hf Hf O Hf O O O Hf O O O O O O Hf O O O O Hf O O Hf O Hf Hf O O O O Hf O Hf O O O O O Hf O Hf Hf O Hf Hf O Hf O Hf O O O O La O O O O O Mo O O O O Mo O Mo La O O O O O O Mo O Mo O O Mo", "tags": "10010001001010111010110111011000110111100011001000000010111011111011000022212112122111212112221111111212121121222111112212211211122222122122212211111111111111111111111111111", "positions_angstrom": [[2.562, 2.677, 9.972], [7.977, 2.748, 6.676], [0.426, 9.484, 7.258], [2.683, 10.232, 12.592], [2.584, 2.646, 5.548], [4.185, 0.449, 6.009], [9.515, 9.741, 5.071], [1.498, 5.643, 9.605], [2.039, 4.202, 7.574], [7.746, 1.691, 7.871], [0.152, 9.821, 11.962], [6.371, 1.012, 7.414], [2.655, 1.214, 9.242], [0.568, 9.525, 5.632], [7.809, 4.049, 15.048], [5.32, 5.132, 9.511], [1.534, 5.862, 11.193], [9.56, 9.828, 8.046], [6.364, 10.184, 10.138], [1.297, 8.131, 5.134], [8.485, 6.025, 10.039], [4.16, 0.695, 9.424], [8.597, 4.931, 5.434], [8.655, 8.105, 11.697], [7.516, 2.015, 9.46], [2.397, 2.941, 11.565], [0.085, 3.268, 6.046], [8.212, 5.634, 12.722], [6.036, 4.204, 13.023], [8.351, 9.051, 7.29], [9.152, 0.88, 7.876], [5.559, 10.349, 6.667], [3.789, 2.839, 12.433], [0.078, 6.345, 11.672], [2.138, 6.81, 7.31], [1.699, 0.212, 10.088], [9.603, 9.355, 9.578], [6.224, 1.88, 11.742], [1.788, 4.405, 11.947], [9.245, 4.48, 8.018], [2.243, 1.184, 7.7], [7.773, 6.522, 7.385], [8.946, 6.498, 11.546], [4.349, 7.391, 11.271], [9.147, 3.828, 6.51], [1.614, 5.299, 5.251], [5.336, 3.217, 11.956], [8.038, 7.598, 5.049], [1.598, 0.23, 5.298], [6.657, 4.666, 8.645], [1.607, 3.85, 6.056], [4.051, 5.562, 8.568], [10.165, 6.702, 6.414], [6.602, 9.758, 5.528], [7.104, 1.019, 10.693], [1.216, 6.734, 5.975], [1.34, 1.831, 12.104], [4.186, 8.674, 10.28], [4.97, 9.79, 9.436], [2.69, 1.112, 6.131], [7.213, 4.989, 13.886], [2.827, 6.78, 11.465], [9.273, 9.51, 11.162], [5.438, 6.414, 10.508], [1.422, 0.246, 11.681], [8.066, 5.465, 8.566], [5.049, 3.884, 10.503], [8.386, 0.346, 11.42], [8.619, 6.443, 6.012], [5.19, 9.317, 7.899], [2.451, 5.576, 8.322], [8.099, 9.102, 5.678], [5.542, 4.0, 23.134], [4.072, 7.501, 24.521], [2.776, 2.254, 24.896], [9.3, 2.312, 21.114], [5.218, 9.25, 24.947], [9.238, 5.594, 20.738], [8.872, 5.584, 17.016], [8.071, 4.002, 22.944], [1.833, 5.753, 21.296], [6.658, 5.75, 23.425], [1.407, 2.254, 23.422], [6.741, 2.046, 21.286], [4.582, 7.47, 20.083], [2.782, 1.106, 15.428], [1.409, 9.252, 23.419], [8.143, 3.964, 20.774], [10.47, 2.25, 24.948], [5.732, 5.806, 19.514], [2.174, 8.321, 18.981], [2.777, 9.255, 24.894], [2.775, 5.757, 24.895], [4.072, 0.5, 24.524], [7.752, 3.746, 17.115], [6.327, 3.884, 19.739], [0.056, 2.166, 19.529], [8.681, 7.677, 15.425], [3.405, 5.967, 14.613], [3.804, 2.584, 20.574], [2.704, 7.557, 20.684], [2.822, 7.502, 22.937], [5.33, 7.596, 16.701], [5.216, 5.75, 24.947], [7.257, 9.195, 21.252], [8.026, 5.753, 24.901], [1.902, 9.3, 21.351], [2.755, 0.631, 20.841], [0.292, 4.003, 23.135], [6.38, 5.261, 17.588], [0.293, 7.503, 23.134], [10.47, 9.252, 24.947], [9.322, 7.502, 24.527], [6.592, 9.161, 14.291], [5.991, 2.659, 17.49], [5.541, 1.976, 19.543], [0.373, 2.455, 17.464], [0.475, 9.382, 18.707], [4.07, 4.0, 24.525], [8.072, 0.502, 22.942], [6.864, 0.554, 19.17], [8.028, 2.254, 24.902], [8.073, 7.501, 22.943], [7.198, 6.97, 16.854], [6.746, 5.846, 21.258], [6.659, 2.252, 23.427], [0.129, 10.382, 16.905], [9.032, 0.143, 14.737], [9.851, 8.35, 19.994], [2.821, 0.503, 22.938], [5.544, 0.502, 23.135], [9.324, 0.501, 24.525], [0.293, 0.502, 23.131], [1.407, 5.754, 23.421], [8.073, 0.501, 20.778], [5.218, 2.251, 24.951], [6.66, 9.252, 23.424], [4.791, 7.265, 14.66], [5.546, 7.501, 23.134], [9.322, 4.002, 24.528], [8.027, 9.255, 24.9], [8.35, 7.386, 20.765], [2.819, 4.003, 22.94], [10.469, 5.752, 24.949], [3.798, 9.023, 15.121], [6.541, 6.209, 14.776], [2.016, 4.29, 14.776], [1.554, 0.643, 19.254], [3.712, 3.454, 16.145], [5.465, 1.355, 15.048], [1.178, 5.194, 16.948], [1.486, 2.327, 21.296], [2.604, 10.122, 14.471], [7.162, 7.301, 18.977], [0.345, 2.252, 14.8], [4.286, 0.856, 17.813], [4.536, 0.148, 20.29], [2.566, 4.058, 20.688], [3.818, 4.996, 19.824], [10.475, 6.317, 16.401], [5.364, 9.25, 18.585], [0.238, 7.85, 17.227], [1.106, 9.418, 14.731], [4.896, 7.714, 12.718], [8.427, 1.885, 16.564], [9.584, 0.391, 19.438], [0.317, 6.126, 14.694], [10.126, 1.46, 16.189], [7.375, 9.27, 16.987], [4.62, 1.96, 16.39], [8.845, 3.403, 18.849], [1.42, 3.905, 19.413], [7.981, 9.353, 15.279]]}, "structure_after_r2SCAN": {"cell_angstrom": [10.5, 10.5, 30.0], "elements": "O O O O O O O O O Si O O Si Si O Si Si Si O O O O O O O Si O O O O O Si O O O O O O O O O O Si Si Si O Si O O O Si O O O Si Si O O Si Si Si O Si O Si Si O O Si O Si Si O Hf O O O O O O O Hf Hf O O O Hf Hf O Hf O O O Hf Hf O Hf O O O Hf O O O O O O Hf O O O O Hf O O Hf O Hf Hf O O O O Hf O Hf O O O O O Hf O Hf Hf O Hf Hf O Hf O Hf O O O O La O O O O O Mo O O O O Mo O Mo La O O O O O O Mo O Mo O O Mo", "tags": "10010001001010111010110111011000110111100011001000000010111011111011000022212112122111212112221111111212121121222111112212211211122222122122212211111111111111111111111111111", "positions_angstrom": [[2.59, 2.691, 9.94], [7.977, 2.748, 6.676], [0.426, 9.484, 7.258], [2.795, 10.264, 12.468], [2.584, 2.646, 5.548], [4.185, 0.449, 6.009], [9.515, 9.741, 5.071], [1.504, 5.637, 9.601], [2.039, 4.202, 7.574], [7.746, 1.691, 7.871], [0.204, 9.827, 11.942], [6.371, 1.012, 7.414], [2.681, 1.222, 9.229], [0.568, 9.525, 5.632], [7.934, 4.043, 14.883], [5.32, 5.132, 9.502], [1.562, 5.874, 11.182], [9.56, 9.828, 8.046], [6.393, 10.173, 10.119], [1.297, 8.131, 5.134], [8.52, 6.074, 9.997], [4.187, 0.709, 9.416], [8.597, 4.931, 5.434], [8.686, 8.134, 11.689], [7.52, 2.022, 9.456], [2.41, 2.95, 11.526], [0.085, 3.268, 6.046], [8.267, 5.624, 12.612], [6.074, 4.205, 12.946], [8.351, 9.051, 7.29], [9.152, 0.88, 7.876], [5.559, 10.349, 6.667], [3.797, 2.853, 12.415], [0.119, 6.405, 11.63], [2.138, 6.81, 7.31], [1.711, 0.211, 10.038], [9.626, 9.356, 9.574], [6.213, 1.856, 11.716], [1.805, 4.411, 11.92], [9.245, 4.48, 8.018], [2.243, 1.184, 7.7], [7.773, 6.522, 7.385], [8.996, 6.538, 11.494], [4.374, 7.401, 11.237], [9.147, 3.828, 6.51], [1.614, 5.299, 5.251], [5.345, 3.204, 11.919], [8.038, 7.598, 5.049], [1.598, 0.23, 5.298], [6.657, 4.666, 8.645], [1.607, 3.85, 6.056], [4.051, 5.562, 8.568], [10.165, 6.702, 6.414], [6.602, 9.758, 5.528], [7.121, 1.012, 10.681], [1.216, 6.734, 5.975], [1.361, 1.83, 12.047], [4.191, 8.676, 10.248], [4.987, 9.798, 9.432], [2.69, 1.112, 6.131], [7.282, 4.98, 13.761], [2.866, 6.775, 11.443], [9.312, 9.534, 11.156], [5.459, 6.413, 10.492], [1.469, 0.249, 11.633], [8.066, 5.465, 8.566], [5.043, 3.875, 10.475], [8.419, 0.364, 11.403], [8.619, 6.443, 6.012], [5.19, 9.317, 7.899], [2.451, 5.576, 8.322], [8.099, 9.102, 5.678], [5.666, 3.974, 22.893], [4.196, 7.475, 24.28], [2.9, 2.228, 24.655], [9.444, 2.292, 20.884], [5.342, 9.224, 24.706], [9.374, 5.564, 20.521], [9.048, 5.561, 16.85], [8.195, 3.976, 22.703], [1.939, 5.708, 21.053], [6.782, 5.724, 23.184], [1.532, 2.227, 23.18], [6.878, 2.018, 21.059], [4.709, 7.422, 19.89], [2.946, 1.182, 15.254], [1.533, 9.226, 23.178], [8.28, 3.944, 20.546], [10.594, 2.224, 24.707], [5.857, 5.77, 19.286], [2.356, 8.316, 18.738], [2.901, 9.229, 24.653], [2.899, 5.73, 24.654], [4.196, 0.474, 24.283], [7.91, 3.71, 16.922], [6.453, 3.857, 19.527], [0.199, 2.138, 19.295], [8.852, 7.617, 15.199], [3.503, 5.965, 14.536], [3.936, 2.553, 20.336], [2.82, 7.514, 20.437], [2.946, 7.476, 22.696], [5.487, 7.561, 16.596], [5.341, 5.724, 24.706], [7.385, 9.17, 21.003], [8.15, 5.727, 24.66], [2.014, 9.273, 21.095], [2.89, 0.608, 20.604], [0.416, 3.977, 22.894], [6.551, 5.223, 17.382], [0.417, 7.477, 22.893], [10.594, 9.226, 24.706], [9.447, 7.476, 24.286], [6.769, 9.13, 14.142], [6.181, 2.613, 17.295], [5.686, 1.946, 19.329], [0.504, 2.434, 17.22], [0.63, 9.358, 18.496], [4.195, 3.974, 24.284], [8.196, 0.476, 22.701], [7.031, 0.546, 18.945], [8.152, 2.228, 24.661], [8.197, 7.475, 22.702], [7.366, 6.936, 16.662], [6.875, 5.819, 21.026], [6.783, 2.226, 23.186], [0.222, 10.354, 16.722], [9.218, 0.097, 14.5], [9.996, 8.288, 19.747], [2.946, 0.476, 22.697], [5.668, 0.476, 22.894], [9.448, 0.474, 24.284], [0.417, 0.476, 22.89], [1.531, 5.728, 23.18], [8.222, 0.476, 20.553], [5.342, 2.225, 24.71], [6.784, 9.226, 23.183], [4.875, 7.26, 14.591], [5.67, 7.475, 22.892], [9.446, 3.975, 24.287], [8.151, 9.228, 24.658], [8.488, 7.352, 20.534], [2.943, 3.976, 22.699], [10.593, 5.726, 24.708], [3.989, 9.078, 15.055], [6.633, 6.204, 14.645], [2.171, 4.205, 14.72], [1.714, 0.633, 19.002], [4.005, 3.484, 15.942], [5.637, 1.329, 14.823], [1.362, 5.196, 16.838], [1.619, 2.308, 21.056], [2.806, 10.158, 14.345], [7.304, 7.268, 18.772], [0.47, 2.249, 14.589], [4.457, 0.83, 17.585], [4.674, 0.136, 20.067], [2.696, 4.024, 20.455], [3.942, 4.961, 19.584], [10.649, 6.28, 16.237], [5.558, 9.206, 18.425], [0.41, 7.841, 17.004], [1.31, 9.461, 14.62], [4.931, 7.763, 12.668], [8.559, 1.852, 16.328], [9.754, 0.352, 19.25], [0.486, 6.015, 14.54], [10.251, 1.423, 15.955], [7.587, 9.211, 16.799], [4.819, 1.941, 16.183], [8.996, 3.37, 18.636], [1.574, 3.856, 19.16], [8.182, 9.307, 15.087]]}, "run_times": ["melt and quench of 2 cells with the learned potential PET-MAD, 64 runs (173 atoms): 2,351 to 5,609 s each on 4 vCPUs (AMD EPYC, Intel Xeon).", "r²SCAN relaxation, 127 runs (173 atoms): 161 to 933 s each on 16 vCPUs (AMD EPYC, Intel Xeon).", "HSE06 single point, 4 runs (173 atoms): 524 to 1,061 s each on 16 vCPUs (AMD EPYC, Intel Xeon)."]}